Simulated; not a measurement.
{"formula": "CdS", "space_group": "P6_3mc", "property": "the electronic permittivity and Born charges in a chosen functional, on the same structure", "method": {"name": "the electrons' response, starting from the crystal as relaxed in r²SCAN+rVV10", "program": "our DFT code", "settings": {"functional": "r2scan"}, "run_in": "r²SCAN", "as_run": ["Our DFT code calculated the response to a field by perturbation theory in r²SCAN, on the structure from r²SCAN+rVV10."], "by_quantity": ["birefringence: r²SCAN, on the structure from r²SCAN+rVV10, of the electrons alone, at long wavelengths; in size", "electronic permittivity: r²SCAN, on the structure from r²SCAN+rVV10", "refractive index: r²SCAN, on the structure from r²SCAN+rVV10, of the electrons alone, at long wavelengths"], "in_general": "Perturbation theory in the chosen functional, with no U, gives the electrons' response to a uniform field, with local fields and exchange and correlation. The structure and magnetic order stay the ground state's, so a difference between functionals is the electrons' alone. Against about 20 crystals' measurements, the mean permittivity in PBEsol was typically 10% high, in r²SCAN 4% high and in HSE06 2% off, more at narrow gaps. Our DFT code, or in a repeat VASP, gives the permittivity and the Born charges, and our own scripts impose the crystal's symmetry and the charges' sum rule, and take square roots for the indices."}, "notes": ["Our DFT code calculated the response to a field by perturbation theory in r²SCAN, on the structure from r²SCAN+rVV10."], "structure": {"cell": {"a": 4.146, "c": 6.731}, "sites": [["Cd", "2b", "1/3", "2/3", 0], ["S", "2b", "1/3", "2/3", 0.3773]], "relaxed_in": "r²SCAN+rVV10", "starting_structure": "a measured one from the Crystallography Open Database"}, "values": {"electronic_permittivity_in_r²SCAN": 5.39, "refractive_index_in_r²SCAN": 2.322, "birefringence_in_r²SCAN": 0.014}, "notes_on_the_results": {"notes": ["Electronic permittivity ε∞, with the ions held: 5.37 in the plane of a and b and 5.43 along c, with a mean of 5.39. Well below the gap and above the vibrations, the mean gives a refractive index of 2.322, and the birefringence is 0.014, with the higher index for a field along c.", "Born charges in e, as means over directions: Cd +2.16, S −2.16."]}, "run_times": {"this_calculation": ["Our DFT code, r²SCAN single point (4 atoms, 196 k-points): 3 s on 4 vCPUs (Intel Xeon).", "Our DFT code, r²SCAN DFPT permittivity and Born charges with their ground state (4 atoms, 196 k-points, 600-point k-mesh for the field's response in a reduced basis): 86 s on 4 vCPUs (Intel Xeon).", "Together these used 5.9 vCPU-minutes."]}}